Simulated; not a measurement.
{"formula": "HfAl3", "space_group": "I4/mmm", "property": "relaxed structure and ground state", "method": {"name": "PBE+D3", "program": "dft", "in_general": "The crystal is relaxed with density functional theory in a plane-wave PAW code, using PBE+D3, with spin. That is PBE, a GGA functional, with the D3(BJ) correction for dispersion forces. DFT starts from a learned potential's guess (PET-MAD or PET-OMat) where that lies near the starting structure, and from the starting structure too where the guess goes far. A few collinear magnetic orders are tried wherever a moment survives, and the relaxation keeps the starting symmetry unless such an order lowers it. All this is at 0 K, for perfectly ordered crystals, without zero-point energy, spin–orbit coupling or a Hubbard U."}, "structure": {"cell": {"a": 3.954, "c": 16.983}, "sites": [["Hf", "4e", 0, 0, 0.1196], ["Al", "4c", 0, 0.5, 0], ["Al", "4d", 0, 0.5, 0.25], ["Al", "4e", 0, 0, 0.3751]], "relaxed_in": "PBE+D3", "starting_structure": "a calculated one from the Materials Project", "before_relaxation": {"space_group": "I4/mmm", "cell": {"a": 3.97, "c": 17.086}, "sites": [["Hf", "4e", 0, 0, 0.1194], ["Al", "4c", 0, 0.5, 0], ["Al", "4d", 0, 0.5, 0.25], ["Al", "4e", 0, 0, 0.3751]]}}, "values": {"volume_Å3_per_atom": 16.59, "density_g_per_cm3": 6.49, "formation_energy_eV_per_atom": -0.416, "band_gap_eV": 0.0, "magnetic_order": "none"}, "notes_on_the_results": {"notes": ["Relaxed HfAl₃: space group I4/mmm, 8 atoms in the primitive cell, 16.59 Å³ per atom, 6.49 g/cm³", "Neighbours: Hf has 12 Al (4 at 2.80, 4 at 2.83 and 4 at 2.97 Å) [cuboctahedron]. Al1 has 8 Al (4 at 2.80 and 4 at 2.90 Å) and 4 Hf at 2.83 Å [cuboctahedron]. Al2 has 8 Al (4 at 2.80 and 4 at 2.90 Å) and 4 Hf at 2.97 Å [cuboctahedron]. Al3 has 4 Hf at 2.80 Å and 8 Al at 2.90 Å [cuboctahedron]. The shortest Hf–Hf distance is 3.95 Å.", "Formation energy: −0.416 eV per atom, from hcp Hf (space group P6_3/mmc) and fcc Al (space group Fm-3m).", "Magnetism: no moments survive from a start with parallel spins.", "Band gap (PBE+D3): none, so it is a metal. The density of states at the Fermi level, averaged over about 0.1 eV, is 0.29 per eV per atom."]}, "run_times": {"this_calculation": ["The learned potential PET-MAD, first guess at the structure, which DFT may not use (8 atoms): 7 s on 4 vCPUs (AMD EPYC).", "PBE+D3 single point, 4 runs (8 atoms): from 3 s (243 k-points, spin-polarised, light settings) to 5 s (675 k-points) on 4 vCPUs (AMD EPYC), summing to 15 s.", "PBE+D3 relaxation (8 atoms, 400 k-points, 5 steps): 6 s on 4 vCPUs (AMD EPYC).", "PBE+D3 single point with band energies (8 atoms, 400 k-points, bands at 157 k-points): 7 s on 4 vCPUs (AMD EPYC).", "s-dftd3, D3 dispersion energies at several volumes (8 atoms): 1 s on 4 vCPUs (AMD EPYC).", "Together these used 2.4 vCPU-minutes."]}}